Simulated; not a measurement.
{"title": "A matched pair for the selective deposition of HfO₂: Hf(NMe₂)₄, with thiophene as the inhibitor, on Ru(0001) and on HfO₂", "precursor": "Hf(NMe₂)₄ [tetrakis(dimethylamido)hafnium]", "inhibitor": "thiophene", "series": ["Selective deposition: Hf(NMe₂)₄ [tetrakis(dimethylamido)hafnium], after each inhibitor, on two surfaces. The first is bare Ru(0001), and the second is amorphous HfO₂ with 6.7 OH per nm²"], "method": "Plane-wave PAW DFT, on periodic slabs. Learned potentials quenched any glass and proposed the poses and paths, and r²SCAN+rVV10 refined the lowest, so it gives the structures, bond lengths and charges. The other functionals' energies are single points on those structures, with hybrids only where the slab has a gap. A lower pose or path may exist, and only a few sorts of first reaction were searched. On a layer those were up to three sorts at what is left of the surface, and one attack on the inhibitor.", "known_errors": "Such calculations failed our test of whether they predict a measured selectivity. A kinetic rule, which we fixed beforehand, turned their energies into a call of growth on one surface, on the other, or with no selectivity. It was right for 22 of 50 published cases (44%), where always saying “no selectivity” is right for 25. Of the 25 selective cases it got 6 and had 3 backwards, and it called 9 of the other 25 selective. Where all the functionals agreed it was right for 19 of 38. On 24 further cases it got 11, as does that same guess. This tests the slabs, the energies and that rule together, and says nothing of any one energy's accuracy. The simpler comparisons of rates that are given here weren't tested themselves, and neither they nor the methods' agreement should be read as a forecast of whether or where a film grows. Each surface is one small, ideal patch, which is taken to stay as it is. A rate is that of the most reactive site that was found, however scarce, so a face with few such sites can seem as reactive as one with many. Steps, grain boundaries, dirt, later reactions, the precursor's decomposition in the gas and the growth of nuclei are left out, so a ratio of first steps' rates isn't a film's selectivity. This method's transition states missed our check against measurements: r²SCAN+rVV10 put 18 of 19, mostly of small molecules on silicon and metals, lower against the gas than experiments do, and was off by 0.38 eV on average (76% of their mean size, or 3.7 decades in a rate at 250 °C), and rev-vdW-DF2 by 0.30 eV (59%). A second check judged r²SCAN+rVV10's mean errors by pass marks that we fixed beforehand. Its measurements are mostly of small molecules, and its desorptions mostly of weakly bound ones, near 200 K. The 55 free-energy barriers to desorption from metals were 22% off, mostly too high, which passes, but is no better than guessing one value for all (rev-vdW-DF2 was 30% off, mostly too low, and misses). Without Au and Ag r²SCAN+rVV10's error is 32%, which would miss. The 31 on bare oxides and graphite were 18% off, which passes (rev-vdW-DF2 was 29% off, and misses). The 20 prefactors of desorption were 1.5 decades off, mostly too high, which only just passes, but is no better than guessing one value for all. The 16 free-energy barriers to a first reaction on metals were 26% off, mostly too low, which misses (rev-vdW-DF2 was 26% off, mostly too low, and misses). The 14 free-energy barriers to a layer's decomposition on metals were 51% off, mostly too high, which misses, and is no better than guessing one value for all (rev-vdW-DF2 was 50% off, and misses). The worst was four times too high, in a perfect layer that left its fragments no free site, and 3 more layers gave no value. The 10 chances that a precursor reacts at a collision were 4.2 decades off, too high in 8, which misses, and is no better than guessing one value for all (rev-vdW-DF2 was 4.0 decades off, too high in 8, and misses). About half of those references are our estimates from the dose that saturates a face, whereas the calculation is for its best site. The 12 chances that H₂ or CH₄ reacts at a collision with a metal were 1.6 decades off, too high in 12, which passes (rev-vdW-DF2 was 1.0 decades off, too high in 10, and passes). The 43 full layers' densities were 27% off, which misses. On metals the outcome was right for 42 of 43 molecules that react on heating, and 18 of 27 that leave whole, which misses. Another 5 of its slowest cases hadn't ended. No rate was checked for a precursor of Mo, Ru or Hf, on a native oxide, or for any precursor on a layer.", "definitions": "Energies are electronic ones, in eV, with no zero-point term. A binding energy, a top and a reaction energy count from the surface and the molecule apart, and are negative where they lie lower. A reaction's top is its highest saddle, or what stands in for one, and its products may lie higher still. Its barrier is that top above the whole molecule's bound state, as it's given. No barrier was searched between that state and the gas or a path's start, so the desorption barrier is taken as the binding's size. A reaction's values are those of the site where its path was followed, and its product may lie lower at another. A table of the fastest reaction's rates takes each method's own fastest at each temperature. But on a layer each reaction's way in from the gas was followed too, and gives the top where it's the harder step. A star marks what is bound to the surface, and ·H a molecule or ligand that has taken up a hydrogen.", "rates": {"about": "Rates are by transition-state theory, from each named method's energies on r²SCAN+rVV10's structures, with a value for each temperature. The spread is the range of the methods' logarithms. rev-vdW-DF2 and optB88-vdW are close kin, so their agreement shows little. Gases are ideal, with their translation, rigid rotation, symmetry number and spin. Calculated vibrations are r²SCAN+rVV10's harmonic ones, of the whole molecule and of the surface's light atoms that it engages. A small imaginary one counts as real, and any under 50 cm⁻¹ is raised to that. Estimated vibrations come from a rule of ours, which turns a gas's rigid motions into soft vibrations and is fitted to calculated ones, so their prefactors are only typical ones. On 919 calculated states, most of them outside that fit, it misses the free energy's thermal part by 12% on average (about 13-fold in a rate at 280 °C), and by far more with bulky ligands, so it's shifted to match a like calculated state where there is one. For a bulky precursor that is bonded or reacting on an insulator's layer, that shift instead comes from fits of ours to how tightly its structure is held, made on about 4,000 calculated states. With each face left out in turn, they miss those states' thermal part by 5% on average (about threefold in a rate at 250 °C). They're less sure in the most crowded states, and at a top that is no saddle. On a conductor's layer the same fits are used, and are less sure, since they were made on insulators. They're corrected there by half of their mean miss on the clean face, for that precursor or else for others. Every site is taken to cover 0.2 nm², to match the calculated one, to ignore its neighbours and to trap each molecule that strikes it while it's empty. Desorption follows from that by detailed balance. “At once” marks a constant over kT/h, about 10¹³ s⁻¹, where this theory fails and no spread is given. A reaction's rate is how fast an unreacted site is converted for good, if that were its only reaction. A product can fall back until its by-product leaves, or until a further step uses it up, which is assumed to take a second. Only the time that a site spends unreacted is counted, so a rate can exceed that step's. An H atom that splits off an arriving molecule on a metal is assumed not to return. The rate includes the wait for a molecule, so it can't exceed the collisions, and methods that all reach that limit may still differ on the barrier. Tunnelling, other conformers and a weakly bound molecule's free gliding are left out, so the spread isn't the whole error. These are single steps on an ideal face, and not rates of growth.", "celsius": [150, 250, 350], "pressures_Pa": {"precursor": 10, "inhibitor": 100}}, "surfaces": {"Ru(0001)": {"is": "bare Ru(0001)", "work_function_eV": {"r²SCAN+rVV10": 5.15}}, "HfO₂": {"is": "amorphous HfO₂ with 6.7 OH per nm²", "note": "This is one patch of 1.2 nm² of one glass, whose sites differ from each other and from other patches'.", "slab's_band_edges_from_the_vacuum_eV": {"r²SCAN+rVV10": {"highest_filled": -5.69, "lowest_empty": -1.4}, "HSE06-D3(BJ)": {"highest_filled": -6.39, "lowest_empty": -1.07}}}}, "precursor_on_the_clean_surfaces": {"Ru(0001)": {"cell": "1.01 nm², 64 atoms before the gas, 3×3 k-points and 510 eV", "doubts": ["Some of these results are doubtful; see the notes after them."], "whole_molecule": {"held_by": "3 bonds between its Hf and the face's Ru and 3 bonds between its N and the face's Ru", "shortest_distances_Å": {"its Hf to the face's Ru": 2.85, "its N to the face's Ru": 2.22}, "its_most_stretched_bond": "Hf–N, by 5%", "bader_charge_of_the_bound_molecule_e": 0.01, "binding_energy_eV": {"r²SCAN+rVV10": -4.0, "rev-vdW-DF2": -3.24, "optB88-vdW": -3.21, "spread": "0.79 eV (20%)"}, "vibrations": "calculated", "desorption": {"log10_rate_constant_per_second": {"r²SCAN+rVV10": [-23.9, -14.8, -8.6], "rev-vdW-DF2": [-14.8, -7.4, -2.5], "optB88-vdW": [-14.5, -7.2, -2.3], "spread": [9.4, 7.6, 6.3]}}}, "fastest_reaction_by_r²SCAN+rVV10_at_250_C": {"equation": "Hf(NMe₂)₄ → C₈H₂₃HfN₄* + H*, by C–H scission", "doubts": ["Some of these results are doubtful; see the notes after them."], "sort": "scission of one of its C–H bonds", "lengths_at_its_top_Å": {"C–H, parting": 1.52}, "bader_charge_of_the_gas's_atoms_at_its_end_e": -0.48, "barrier_eV": {"r²SCAN+rVV10": 0.43, "rev-vdW-DF2": 0.4, "optB88-vdW": 0.49, "spread": "0.09 eV (21%)"}, "reaction_energy_eV": {"r²SCAN+rVV10": -4.51, "rev-vdW-DF2": -3.7, "optB88-vdW": -3.55, "spread": "0.96 eV (21%)"}, "vibrations": "calculated", "notes_on_the_results": {"doubts": ["On its path the molecule comes near its periodic image, so the values include that contact."]}}, "log10_rate_of_the_fastest_reaction_per_site_per_second": {"r²SCAN+rVV10": [4.1, 4.1, 4.0], "rev-vdW-DF2": [4.1, 4.1, 4.0], "optB88-vdW": [4.1, 4.1, 4.0], "spread": [0.0, 0.0, 0.0]}, "other_reactions": [{"equation": "Hf(NMe₂)₄ → Hf(NMe₂)₃* + NMe₂*", "doubts": ["Some of these results are doubtful; see the notes after them."], "r²SCAN+rVV10": {"reaction_energy_eV": -3.94}, "notes_on_the_results": {"doubts": ["At 250 °C its product mostly falls back.", "On its path the molecule comes near its periodic image, so the values include that contact."]}}], "notes_on_the_results": {"doubts": ["The bound molecule comes within 2.8 Å of its periodic image, so its energy includes that contact."]}}, "HfO₂": {"cell": "1.19 nm², 105 atoms before the gas, 1×1 k-points and 540 eV", "doubts": ["Some of these results are doubtful; see the notes after them."], "whole_molecule": {"held_by": "1 bond between its Hf and the face's O, 1 bond between its N and the face's Hf and 1 hydrogen bond between its N and the face's H", "shortest_distances_Å": {"its Hf to the face's O": 2.13, "its N to the face's Hf": 2.33, "its N to the face's H": 1.88}, "its_most_stretched_bond": "Hf–N, by 11%", "bader_charge_of_the_bound_molecule_e": 0.07, "binding_energy_eV": {"r²SCAN+rVV10": -2.19, "rev-vdW-DF2": -1.83, "optB88-vdW": -2.14, "HSE06-D3(BJ)": -2.18, "ωB97M-V": -2.24, "spread": "0.41 eV (19%)"}, "vibrations": "calculated", "desorption": {"log10_rate_constant_per_second": {"r²SCAN+rVV10": [-2.5, 2.2, 5.5], "rev-vdW-DF2": [1.7, 5.7, 8.3], "optB88-vdW": [-1.9, 2.7, 5.9], "HSE06-D3(BJ)": [-2.4, 2.3, 5.5], "ωB97M-V": [-3.2, 1.7, 5.0], "spread": [4.9, 4.0, 3.3]}}}, "fastest_reaction_by_r²SCAN+rVV10_at_250_C": {"equation": "O–H* + Hf(NMe₂)₄ → O–Hf(NMe₂)₃* + HNMe₂", "doubts": ["Some of these results are doubtful; see the notes after them."], "sort": "exchange of its NMe₂ with the face's O–H", "lengths_at_its_top_Å": {"O–H, parting": 1.1, "H–N, forming": 1.5, "Hf–O, forming": 2.56}, "barrier_eV": {"r²SCAN+rVV10": 0.13, "rev-vdW-DF2": 0.16, "optB88-vdW": 0.12, "HSE06-D3(BJ)": 0.13, "ωB97M-V": 0.11, "spread": "0.05 eV (38%)"}, "desorption_barrier_of_the_by_product_eV": {"r²SCAN+rVV10": 1.08, "rev-vdW-DF2": 0.94, "optB88-vdW": 1.08, "HSE06-D3(BJ)": 0.92, "ωB97M-V": 1.17, "spread": "0.25 eV (23%)"}, "vibrations": "calculated and estimated", "notes_on_the_results": {"doubts": ["Another proposed path, which might be lower, came to nothing in DFT."]}}, "log10_rate_of_the_fastest_reaction_per_site_per_second": {"r²SCAN+rVV10": [4.1, 4.1, 4.0], "rev-vdW-DF2": [4.1, 4.1, 3.9], "optB88-vdW": [4.1, 4.1, 4.0], "HSE06-D3(BJ)": [4.1, 4.1, 4.0], "ωB97M-V": [4.1, 4.1, 4.0], "spread": [0.0, 0.0, 0.1]}, "other_reactions": [{"equation": "Hf(NMe₂)₄ → HfC₈H₂₄N₄(H)*, with what it took from the face in brackets", "no_result": "DFT followed it, but its top, its product or its rate was unsound, so its values are left out. As calculated it wasn't clearly faster than those that are given, though it might be."}, {"equation": "Hf(NMe₂)₄ → Hf(NMe₂)₃* + NMe₂*", "no_result": "DFT followed it, but its top, its product or its rate was unsound, so its values are left out. As calculated it wasn't clearly faster than those that are given, though it might be."}], "notes_on_the_results": {"doubts": ["The face has rearranged under the bound molecule, in that 1 of its Hf–O bonds parted. The binding includes that, and no barrier to it was searched for."]}}}, "inhibitor_on_the_clean_surfaces": {"Ru(0001)": {"cell": "1.01 nm², 64 atoms before the gas, 3×3 k-points and 510 eV", "whole_molecule": {"held_by": "1 bond between its S and the face's Ru and 4 bonds between its C and the face's Ru", "shortest_distances_Å": {"its S to the face's Ru": 2.34, "its C to the face's Ru": 2.13}, "its_most_stretched_bond": "C–S, by 6%", "bader_charge_of_the_bound_molecule_e": -0.36, "binding_energy_eV": {"r²SCAN+rVV10": -2.95, "rev-vdW-DF2": -2.62, "optB88-vdW": -2.44, "spread": "0.51 eV (17%)"}, "vibrations": "calculated", "desorption": {"log10_prefactor_per_second_at_250_C": 18.3, "log10_rate_constant_per_second": {"r²SCAN+rVV10": [-16.3, -9.6, -5.2], "rev-vdW-DF2": [-12.4, -6.5, -2.5], "optB88-vdW": [-10.2, -4.7, -1.0], "spread": [6.1, 4.9, 4.2]}}}, "fastest_reaction_by_r²SCAN+rVV10_at_250_C": {"equation": "thiophene → C₄H₄S*, with its ring open", "sort": "scission of its C–S bond", "lengths_at_its_top_Å": {"C–S, parting": 1.97}, "bader_charge_of_the_gas's_atoms_at_its_end_e": -0.8, "barrier_eV": {"r²SCAN+rVV10": 0.24, "rev-vdW-DF2": 0.21, "optB88-vdW": 0.25, "spread": "0.04 eV (17%)"}, "top_eV": {"r²SCAN+rVV10": -2.72, "rev-vdW-DF2": -2.42, "optB88-vdW": -2.19, "spread": "0.53 eV (19%)"}, "reaction_energy_eV": {"r²SCAN+rVV10": -4.03, "rev-vdW-DF2": -3.63, "optB88-vdW": -3.39, "spread": "0.64 eV (16%)"}, "vibrations": "calculated", "log10_prefactor_per_second_at_250_C": 13.5}, "log10_rate_of_the_fastest_reaction_per_site_per_second": {"r²SCAN+rVV10": [5.4, 5.4, 5.4], "rev-vdW-DF2": [5.4, 5.4, 5.4], "optB88-vdW": [5.4, 5.4, 5.4], "spread": [0.0, 0.0, 0.0]}, "other_reactions": [{"equation": "thiophene → C₄H₃S* + H*, by C–H scission", "r²SCAN+rVV10": {"reaction_energy_eV": -2.74}}]}, "HfO₂": {"cell": "1.19 nm², 105 atoms before the gas, 1×1 k-points and 540 eV", "whole_molecule": {"held_by": "no bond or hydrogen bond, going by distances", "shortest_distances_Å": {"its S to the face's Hf": 3.26}, "bader_charge_of_the_bound_molecule_e": 0.01, "binding_energy_eV": {"r²SCAN+rVV10": -0.78, "rev-vdW-DF2": -0.63, "optB88-vdW": -0.83, "HSE06-D3(BJ)": -0.97, "ωB97M-V": -0.86, "spread": "0.34 eV (44%)"}, "vibrations": "calculated", "desorption": {"log10_prefactor_per_second_at_250_C": 15.9, "log10_rate_constant_per_second": {"r²SCAN+rVV10": [7.9, 9.4, 10.4], "rev-vdW-DF2": [9.6, 10.9, 11.7], "optB88-vdW": [7.3, 9.0, 10.1], "HSE06-D3(BJ)": [5.7, 7.6, 9.0], "ωB97M-V": [6.9, 8.6, 9.8], "spread": [3.9, 3.3, 2.7]}}}, "reactions": "None was found, of the sorts that are searched."}}, "inhibitor_layers": {"Ru(0001)": {"form": "a layer of C₄H₄S from thiophene, held by S–Ru and C–Ru bonds (thiophene → C₄H₄S*)", "molecules_in_the_cell": 4, "molecules_per_nm2": 2.5, "height_Å": 2.9, "bonds_to_the_face": {"C–Ru": {"for_each_molecule": 5.2, "mean_Å": 2.15}, "S–Ru": {"for_each_molecule": 2.2, "mean_Å": 2.39}}, "share_of_the_face_hidden_from_above": 0.8, "widest_opening_from_above_Å": 3.0, "widest_opening_with_one_missing_Å": 3.6, "energy_of_adding_the_first_eV": {"r²SCAN+rVV10": -4.26, "rev-vdW-DF2": -3.84, "optB88-vdW": -3.59, "spread": "0.67 eV (16%)"}, "notes_on_the_results": {"doubts": ["With one more molecule, other bonds changed as DFT relaxed it, so a denser layer of further products may form."]}}, "HfO₂": {"no_layer": "No layer was built, since by r²SCAN+rVV10 the whole molecule leaves within a second even at 100 °C, and no reaction that was found would leave a lasting product within an hour at 1 kPa and up to 400 °C."}}, "precursor_on_a_full_layer": {"Ru(0001)": {"cell": "1.57 nm², with 136 atoms in the slab and its layer, 2×2 k-points and a cutoff of 510 eV", "not_searched": ["No attack on the inhibitor was searched, since none of the usual sorts suits it and this precursor."], "whole_molecule": {"held_by": "bonding of its Hf to an inhibitor's S", "shortest_distances_Å": {"its Hf to an inhibitor's S": 3.14}, "height_of_its_Hf_above_the_undisturbed_layer's_highest_heavy_atom_Å": 2.6, "bader_charge_of_the_bound_molecule_e": 0.0, "binding_energy_eV": {"r²SCAN+rVV10": -1.03, "rev-vdW-DF2": -0.8, "optB88-vdW": -1.09, "spread": "0.29 eV (28%)"}, "vibrations": "estimated", "desorption": {"log10_prefactor_per_second_at_250_C": 20.6, "log10_rate_constant_per_second": {"r²SCAN+rVV10": [8.1, 10.5, 12.1], "rev-vdW-DF2": [10.9, 12.8, "at once"], "optB88-vdW": [7.5, 10.0, 11.7], "spread": [3.4, 2.8, null]}}}, "fastest_reaction_by_r²SCAN+rVV10_at_250_C": {"equation": "Hf(NMe₂)₄ → C₈H₂₃HfN₄* + H*, by C–H scission", "doubts": ["Some of these results are doubtful; see the notes after them."], "sort": "scission of one of its C–H bonds", "lengths_at_its_top_Å": {"C–H, parting": 1.79}, "barrier_eV": {"r²SCAN+rVV10": 0.48, "rev-vdW-DF2": 0.5, "optB88-vdW": 0.58, "spread": "0.10 eV (21%)"}, "reaction_energy_eV": {"r²SCAN+rVV10": -0.74, "rev-vdW-DF2": -0.47, "optB88-vdW": -0.68, "spread": "0.27 eV (36%)"}, "vibrations": "estimated", "log10_prefactor_per_second_at_250_C": 13.0, "notes_on_the_results": {"doubts": ["By r²SCAN+rVV10 at 250 °C its H could return within a second, so its rate holds only if that H is carried off."]}}, "log10_rate_of_the_fastest_reaction_per_site_per_second": {"r²SCAN+rVV10": [3.6, 2.3, 1.4], "rev-vdW-DF2": [0.8, -0.1, -0.6], "optB88-vdW": [3.3, 2.0, 1.1], "spread": [2.8, 2.4, 2.0]}}}, "precursor_on_a_layer_with_one_molecule_missing": {"Ru(0001)": {"cell": "1.57 nm², with 127 atoms in the slab and its layer, 2×2 k-points and a cutoff of 510 eV", "not_searched": ["No further reaction was searched, since in the learned potential the precursor reacts freely with the face itself."], "whole_molecule": {"held_by": "bonding of its Hf to an inhibitor's S and bonding of its N to the face's Ru", "shortest_distances_Å": {"its N to the face's Ru": 2.33, "its Hf to an inhibitor's S": 2.66}, "height_of_its_Hf_above_the_undisturbed_layer's_highest_heavy_atom_Å": 1.8, "bader_charge_of_the_bound_molecule_e": 0.12, "binding_energy_eV": {"r²SCAN+rVV10": -1.67, "rev-vdW-DF2": -1.18, "optB88-vdW": -1.35, "spread": "0.49 eV (29%)"}, "vibrations": "estimated", "desorption": {"log10_prefactor_per_second_at_250_C": 22.1, "log10_rate_constant_per_second": {"r²SCAN+rVV10": [2.3, 6.1, 8.7], "rev-vdW-DF2": [8.1, 10.8, 12.6], "optB88-vdW": [6.1, 9.2, 11.3], "spread": [5.8, 4.7, 3.9]}}}, "fastest_reaction_by_r²SCAN+rVV10_at_250_C": {"equation": "Hf(NMe₂)₄ → C₈H₂₃HfN₄* + H*, by C–H scission", "doubts": ["Some of these results are doubtful; see the notes after them."], "sort": "scission of one of its C–H bonds", "lengths_at_its_top_Å": {"C–H, parting": 1.54}, "barrier_eV": {"r²SCAN+rVV10": 0.43, "rev-vdW-DF2": 0.42, "optB88-vdW": 0.53, "spread": "0.11 eV (26%)"}, "top_eV": {"r²SCAN+rVV10": -1.24, "rev-vdW-DF2": -0.76, "optB88-vdW": -0.82, "spread": "0.48 eV (39%)"}, "reaction_energy_eV": {"r²SCAN+rVV10": -2.09, "rev-vdW-DF2": -1.57, "optB88-vdW": -1.63, "spread": "0.52 eV (25%)"}, "vibrations": "estimated", "log10_prefactor_per_second_at_250_C": 12.7, "notes_on_the_results": {"doubts": ["By r²SCAN+rVV10 at 250 °C its H could return within a second, so its rate holds only if that H is carried off."]}}, "log10_rate_of_the_fastest_reaction_per_site_per_second": {"r²SCAN+rVV10": [4.1, 4.1, 4.0], "rev-vdW-DF2": [3.9, 2.4, 1.2], "optB88-vdW": [4.1, 2.9, 1.6], "spread": [0.2, 1.7, 2.8]}}}, "comparison": {"about": "These are calculated steps on ideal slabs, and no forecast of whether or where a film grows, even where the methods agree. A rule that we built on such steps called 22 of 50 published cases of selective deposition rightly (44%), where always saying “no selectivity” gets 25. What follows comes from the same states as the rates above. The precursor's uptake is how often an empty site gains it for at least a second. Where the bound molecule stays that long, every collision is assumed to count, less any that a calculated saddle before that state turns back. Otherwise it's the collisions times the chance of its likeliest reaction that leaves its central atom there. It has a range where a product can fall back or carry that atom off, or where the whole molecule, if it ignored its neighbours, would fill most sites but leaves within a second, as the further step that uses that state up takes a second or no time. Where r²SCAN+rVV10 has a by-product leave within that second, its calculated exit is the further step, and gives no range. By our own criterion the inhibitor stays where a lone molecule takes the layer's form within 100 s at 100 Pa, and then can't return to the gas within a second. A form that loses an H to a metal, or an acidic one to a bare metallic nitride's N or a metal's adsorbed O (whose hop to the metal is assumed), stays instead unless it's over 0.2 eV uphill in free energy, with that H adsorbed or gone as H₂ at 0.1 Pa, and always where we lack the H's energy. The layer is then taken to be complete, unless heat removes one of its molecules, or takes one over the top of a scission on a metal (other than a β hydrogen's), within a second, which may only thin it, and the precursor then has no rate. Nor has it where a form that wouldn't last crosses such a top, or loses one of two fragments other than H, sooner than it returns to the gas. Otherwise, where no form stays the surface is taken to be clean, though a few molecules may still break there, and where only another form does, whose layer wasn't calculated, the precursor has no rate. A layer is full by our own cut-off on what a further molecule gains, and a missing molecule's site is as it was before the inhibitor came. Further bonds, cross-links and reactions of a molecule's leftover ligands are left out, and only a few sorts of loss were searched. A form that has given off a by-product is assumed not to return, though on a hydroxylated oxide it might, by taking a neighbouring OH's proton.", "the_inhibitor's_fate": {"Ru(0001)": {"note": "These leave out its decomposition, which has no calculated rate.", "r²SCAN+rVV10": ["stays unless it decomposes", "stays unless it decomposes", "stays unless it decomposes"], "rev-vdW-DF2": ["stays unless it decomposes", "stays unless it decomposes", "stays unless it decomposes"], "optB88-vdW": ["stays unless it decomposes", "stays unless it decomposes", "stays unless it decomposes, but may thin as its last molecule goes back"]}, "HfO₂": {"r²SCAN+rVV10": ["doesn't stay", "doesn't stay", "doesn't stay"], "rev-vdW-DF2": ["doesn't stay", "doesn't stay", "doesn't stay"], "optB88-vdW": ["doesn't stay", "doesn't stay", "doesn't stay"], "HSE06-D3(BJ)": ["doesn't stay", "doesn't stay", "doesn't stay"], "ωB97M-V": ["doesn't stay", "doesn't stay", "doesn't stay"]}}, "log10_of_the_precursor's_uptake_on_Ru(0001)_over_that_on_HfO₂": {"without the inhibitor": {"r²SCAN+rVV10": [0.0, 0.0, 0.0], "rev-vdW-DF2": [0.0, 0.0, 0.2], "optB88-vdW": [0.0, 0.0, 0.0], "spread": [0.0, 0.0, 0.2]}}, "at_250_C": {"the inhibitor": "By r²SCAN+rVV10, on Ru(0001) the inhibitor stays unless it decomposes, and on HfO₂ it doesn't stay. On Ru(0001) no rate is given for the layer's loss by heat or H₂O.", "without the inhibitor": "By r²SCAN+rVV10, on Ru(0001) the precursor binds by 4.0 eV and stays, and is assumed to be taken up at every collision, which is an upper limit, as any barrier on its way in is left out. On HfO₂ the precursor is taken up by reacting (O–H* + Hf(NMe₂)₄ → O–Hf(NMe₂)₃* + HNMe₂), at about 10^4 s⁻¹. Its calculated uptake is within tenfold on the two by all 3 methods. It's over 1 s⁻¹ on both by all 3 methods."}}, "run_times": {"about": "Measured hours of all the calculations that this pair draws on, most of which other records share. A card is a GPU.", "programs": ["dft", "dft", "PET-MAD-S 1.6.0", "simple-dftd3 1.7"], "r²SCAN+rVV10": {"core_hours": 927.58}, "rev-vdW-DF2": {"core_hours": 95.12}, "optB88-vdW": {"core_hours": 111.44}, "HSE06-D3(BJ)": {"core_hours": 7.81, "card_hours": 0.07}, "ωB97M-V": {"core_hours": 15.84, "card_hours": 0.15}, "searches, and other runs": {"core_hours": 225.85, "card_hours": 0.2}}}